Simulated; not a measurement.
{"step": "Ta(CH3)3Cl2* + AlH(CH3)2* → Ta(CH3)3Cl* + AlH(CH3)2Cl*", "face": "Al₃Ta(110)", "about": "Part of a network of reactions for the thermal atomic layer deposition of Al3Ta on itself. The slab was cut from the crystal at rev-vdW-DF2's lattice (a = 3.846, c = 8.550 Å), and is 8.1 Å thick, with its lowest 57% of atoms held and Al outermost. In rev-vdW-DF2 it had the lowest surface energy of 23 endings of 9 low-index faces that aren't polar, each in its smallest cell, at chemical potentials midway between those of the film's equilibria with its two neighbouring solids. In rev-vdW-DF2's tests of this slab with Cl, CO and an adatom, a finer k-mesh than the energies' moved an energy of adsorption by up to 0.01 eV (0.7%), a wider cell (where the site was the same) by 0.01 eV (0.6%), and more held layers by 0.04 eV (2.3%), where the percentages are of those energies' mean size.", "method": "Plane-wave PAW DFT in our DFT code. rev-vdW-DF2 made the structures and vibrations, from starts that learned potentials proposed, and r²SCAN+rVV10, optB88-vdW and RPBE are single points on those structures. optB88-vdW is close kin to rev-vdW-DF2, so their agreement shows little, and RPBE has no dispersion, so it binds large fragments too weakly. A star marks what is adsorbed. Each fragment is alone in its cell on a clean face, where a film that grows is crowded and rough. Energies are electronic, with no zero-point energy unless they say so. The slab is Al66Ta18, with its lowest 48 atoms held, in a cell of 1.40 nm² by 27.5 Å, with a dipole correction. Its k-mesh is 2×2 shifted for structures and 3×3 for energies, which are extrapolated from a Gaussian smearing of 0.2 eV. Each energy had a search for lower electronic states. rev-vdW-DF2's also tested for a magnet, and the other methods have spin only where it found one. Wavenumbers are with the slab held still, so by the reduced mass the stretch of a bond to one of its atoms is too low, by up to about half where that atom is much the lighter. Reactants and products are each at their lowest found, and apart, from runs that aren't among those timed here. For a metal complex that any cycle doses, a whole silane, H2, O2, O3 and N2O, that is only among the forms in which it lands from the gas. Atoms count as bonded within 1.22 times the sum of their covalent radii plus 0.1 Å, and hollows of different stacking aren't told apart.", "search": "The learned potential PET-MAD began 18 scans and 40 guesses with the bonds half made, and refined the lowest. Another learned potential climbed from 32 copies of the lowest tops. DFT tried 2 of the lowest paths, and a lower one may exist. Moves between sites and conformers are taken to be faster than the step. One calculator jumped between all these structures, which is the likely cause of any warning on its trajectory's energy.", "known_errors": ["Against 15 barriers of small molecules on Ru, Rh, Ir and NiAl, derived from measurements (three are those of functionals that match molecular beams, one of them RPBE), the mean absolute error was 0.41 eV (46% of the mean size) in rev-vdW-DF2, 0.50 (55%) in r²SCAN+rVV10, 0.35 (39%) in optB88-vdW and 0.16 (18%) in RPBE. On average rev-vdW-DF2 put the 7 from the gas 0.56 eV (77%) too low, the 5 splittings on the surface 0.29 eV (31%) too low and the 3 recombinations 0.28 eV (22%) too high. In rev-vdW-DF2, 29 differences between them of over 0.2 eV (0.87 on average) were 58% off, and 86% had the right sign. So rev-vdW-DF2 missed our pass mark (0.2 eV and 25%, with differences under 50% off and 85% right in sign). RPBE met it. Trends between faces are barely tested. No measured case had a halogen, a precursor or a large ligand, or was on Mo or a silicide.", "In all 26 whole reactions that were checked against tabulated enthalpies (of metal halides, carbonyls and RuO₄), all four methods put the way from the gaseous precursor to the film too far uphill, by a mean 1.6 to 1.9 eV a molecule (47% to 57% of the mean size). Their spread doesn't show this error, and how it's shared among the steps is unknown.", "A random 162 steps were searched again on PET-MAD alone, about three times as hard and from another seed. In rev-vdW-DF2 its top was over 0.1 eV lower (about 14% of a typical barrier) in 24, and that much higher in 11. Only 10 of the lower ones were converged saddles that lead to the products, and those were at most 0.5 eV lower.", "As a test of the program alone, VASP made r²SCAN+rVV10 single points on the same structures for 1099 steps of smaller fragments without spin. Its barriers differed from our DFT code's by a mean 0.004 eV (0.6% of their mean size), and by at most 0.03."], "outcome": "The top is a saddle that was converged on DFT's forces, with a negative curvature along its mode. DFT relaxations from its two sides gave the structures before and after it. Those could stop at 0.05 eV/Å, so either may be a shelf and no true minimum. It's the highest point of a path of several stages, not all of which DFT followed. The reactants are still whole on both sides of this saddle, so it only changes how they're bound. A further search went on from there towards the products, and its top lies 0.46 eV lower in rev-vdW-DF2.", "top_above_the_reactants_eV": {"rev-vdW-DF2": 0.62, "r²SCAN+rVV10": 0.85, "optB88-vdW": 0.52, "RPBE": 1.04, "range": "0.52 eV, 69% of their mean size (0.33 eV without RPBE)"}, "reaction_energy_eV": {"rev-vdW-DF2": -1.64, "r²SCAN+rVV10": -1.54, "optB88-vdW": -1.61, "RPBE": -1.04, "range": "0.60 eV, 41% of their mean size (0.10 eV without RPBE)", "signs": "agree"}, "rates": {"about": "By transition-state theory, at kT/h over the highest in free energy of the top and the two sides, with no tunnelling, diffusion or count of equivalent paths. Where two fragments meet, a constant is per site, and is to be multiplied by both coverages. The adsorbate's atoms vibrate harmonically on a rigid slab, with imaginary modes and those under 50 cm⁻¹ raised to that, which understates the entropy of what is loosely bound.", "°C": [200, 300, 400], "forward": {"rev-vdW-DF2_zero_point_change_to_the_top_eV": -0.02, "rev-vdW-DF2_prefactor_over_the_top_at_300_°C_per_s": "2.5e+12", "log10_rate_constant_per_s": {"rev-vdW-DF2": [6.0, 7.1, 7.9], "r²SCAN+rVV10": [3.5, 5.1, 6.2], "optB88-vdW": [7.0, 8.0, 8.7], "RPBE": [1.5, 3.4, 4.7], "range": [5.5, 4.6, 4.0], "range_without_RPBE": [3.5, 2.9, 2.5]}}, "backward": {"rev-vdW-DF2_zero_point_change_to_the_top_eV": -0.05, "rev-vdW-DF2_prefactor_over_the_top_at_300_°C_per_s": "8.7e+13", "log10_rate_constant_per_s": {"rev-vdW-DF2": [-9.7, -5.5, -2.6], "r²SCAN+rVV10": [-11.0, -6.6, -3.5], "optB88-vdW": [-8.4, -4.4, -1.7], "RPBE": [-7.8, -4.0, -1.3], "range": [3.2, 2.6, 2.2], "range_without_RPBE": [2.6, 2.2, 1.8]}}}, "in_rev-vdW-DF2": {"apart": {"Ta(CH3)3Cl2*": "Cl to 1 Al", "AlH(CH3)2*": "Al to 2 Al and 1 Ta; C to 1 Al; H to 1 Al", "AlH(CH3)2Cl*": "Cl to 1 Al; H to 1 Al", "Ta(CH3)3Cl*": "Ta to 4 Al and 1 Ta; C to 1 Al (×3); Cl to 1 Al"}, "along_the_path": {"before": {"eV_against_the_top_on_the_structures_mesh": -0.19, "parting_Ta1–Cl15_Å": 2.31, "forming_Cl15–Al16_Å": 5.38, "bonded": "Cl to 1 Al; Al to 2 Al; H to 1 Al"}, "top": {"eV_against_the_top_on_the_structures_mesh": 0.0, "parting_Ta1–Cl15_Å": 2.31, "forming_Cl15–Al16_Å": 3.99, "bonded": "Ta to 1 Al; Cl to 1 Al; Al to 2 Al; H to 1 Al"}, "after": {"eV_against_the_top_on_the_structures_mesh": -0.01, "parting_Ta1–Cl15_Å": 2.31, "forming_Cl15–Al16_Å": 3.92, "bonded": "Ta to 2 Al; C to 1 Al; Cl to 1 Al; Al to 2 Al; H to 1 Al"}}, "at_the_top": {"bonds_to_the_slab_Å": {"Ta1–Al(s)": [3.19], "Cl14–Al(s)": [2.44], "Al16–Al(s)": [2.75, 2.79], "H25–Al(s)": [1.76]}, "own_bonds_Å": {"Ta1–C2": 2.16, "Ta1–C6": 2.2, "Ta1–C10": 2.15, "Ta1–Cl14": 2.5, "Ta1–Cl15": 2.31, "Al16–C17": 1.97, "Al16–C21": 1.98, "Al16–H25": 1.74}, "bader_charge_e": -0.93, "bader_charges_e": {"Ta1": 2.08, "C2": -0.43, "C6": -0.61, "C10": -0.48, "Cl14": -0.75, "Cl15": -0.56, "Al16": 2.04, "C17": -0.71, "C21": -0.7}, "work_function_eV": {"clean": 4.01, "with_it": 4.06}, "largest_move_of_a_slab_atom_Å": 0.17, "wavenumbers_cm-1": "64i 25 29 45 49 58 65 69 85 87 101 106 108 115 121 135 139 157 168 189 194 203 220 226 243 250 348 439 445 504 536 536 559 565 583 594 623 637 645 651 663 685 698 1128 1156 1157 1160 1162 1183 1341 1348 1349 1359 1362 1369 1384 1388 1390 1394 1403 2791 2846 2904 2908 2914 2920 2922 2973 2979 2984 2990 2992 2995 3013 3024", "structure_Å": "Ta1 0.00 0.00 3.12; C2 0.68 0.58 5.09; H3 -0.14 0.44 5.82; H4 1.50 -0.12 5.35; H5 1.07 1.60 5.17; C6 -1.34 1.63 2.51; H7 -2.34 1.38 2.91; H8 -1.48 2.35 1.69; H9 -0.81 2.22 3.30; C10 1.11 -1.75 2.58; H11 1.32 -2.20 3.58; H12 2.06 -1.60 2.05; H13 0.51 -2.50 2.02; Cl14 2.02 1.33 2.51; Cl15 -1.72 -1.34 3.86; Al16 -5.01 -3.09 2.44; C17 -5.28 -1.24 3.06; H18 -6.28 -0.86 2.80; H19 -5.17 -1.19 4.16; H20 -4.54 -0.55 2.63; C21 -4.11 -4.51 3.48; H22 -3.03 -4.32 3.59; H23 -4.54 -4.56 4.49; H24 -4.23 -5.50 3.01; H25 -6.54 -3.71 1.90; Al(s) -0.92 0.70 0.15; Al(s) 1.74 0.71 0.17; Al(s) -6.42 -3.63 0.14; Al(s) -3.68 -3.62 0.04"}}, "notes": ["Ta(CH3)3Cl2* is taken as it lands from the gas, with no full bond from its Ta to the slab. A form with one may be much lower, and may be the one in which it lands on another face."], "run_times": ["a search for a fragment's poses with the learned potential PET-MAD (99 atoms): 643 s on 16 vCPUs (AMD EPYC).", "a search for a step's saddles with the learned potential PET-MAD, 2 runs (109 atoms): 1,314 to 2,267 s each on 16 vCPUs (AMD EPYC, Intel Xeon).", "rev-vdW-DF2 search for a saddle and its ends in our DFT code, with the learned potential PET-MAD choosing the steps, 3 runs (109 atoms): 789 to 2,794 s each on 16 vCPUs (AMD EPYC, Intel Xeon).", "rev-vdW-DF2 relaxation of a slab in our DFT code (84 atoms): 35 s on 16 vCPUs (AMD EPYC).", "rev-vdW-DF2 single point on a slab in our DFT code, with a search for lower electronic states, 3 runs (84 to 109 atoms): 17 to 321 s each on 16 vCPUs (AMD EPYC).", "r²SCAN+rVV10 single point on a slab in our DFT code, with a search for lower electronic states, 2 runs (84 to 109 atoms): 101 to 573 s each on 16 vCPUs (AMD EPYC, Intel Xeon).", "optB88-vdW single point on a slab in our DFT code, with a search for lower electronic states, 2 runs (84 to 109 atoms): 38 to 60 s each on 16 vCPUs (AMD EPYC).", "RPBE single point on a slab in our DFT code, with a search for lower electronic states, 2 runs (84 to 109 atoms): 43 to 69 s each on 16 vCPUs (AMD EPYC, Intel Xeon).", "searches for saddles and their ends with a learned potential, and not DFT (109 atoms): 9 s on one shared H100.", "rev-vdW-DF2 force constants of an adsorbate by finite differences in our DFT code, 5 runs (109 atoms): 474 to 1,414 s each on 16 vCPUs (AMD EPYC, Intel Xeon)."]}